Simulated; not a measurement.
{"formula": "Ba2ZnO2F2", "space_group": "I4/mmm", "property": "refractive index and optical absorption", "method": {"name": "r²SCAN by independent particles, moved to HSE06's gap, without excitons, local fields, phonons or spin–orbit coupling", "program": "dft", "known_error": "In our tests on 54 crystals with direct gaps over 1.2 eV, it missed the refractive index measured below the gap by 3% on average, while Abbe numbers were about a quarter too high, and absorption near the edge was often only half the measured."}, "notes": ["The onsets share the error of HSE06's gap. In our tests on 31 oxides and halides of Zn, Cd, Ga, In, Ge, Sn or Sb, HSE06's gap was nearly always narrower than the measured one, by 0.55 eV on average.", "Coordinates of k are in the reciprocal axes of the conventional cell.", "The remaining notes are on the crystal's structure and ground state.", "The gap of an oxide of Zn, Cd, In or tetravalent Sn in r²SCAN is often half the real one."], "values": {"refractive_index_at_long_wavelengths": 1.79, "electronic_permittivity": 3.22, "refractive_index_at_589_nm": 1.82, "birefringence_at_long_wavelengths": 0.001, "birefringence_at_589_nm": 0.002, "abbe_number": 42, "onset_of_direct_absorption_at_1_per_μm_eV": 4.95, "onset_above_band_gap_eV": 1.97, "onset_of_direct_absorption_at_10_per_μm_eV": 6.36, "direct_absorption_at_589_nm_per_μm": 0, "efficiency_of_an_ideal_solar_cell_0.5_μm_thick_by_direct_absorption_percent": 0.0}, "structure": {"cell": {"a": 4.046, "c": 14.025}, "sites": [["Ba", "4e", 0, 0, 0.3725], ["Zn", "2a", 0, 0, 0], ["O", "4c", 0, 0.5, 0], ["F", "4e", 0, 0, 0.1774]], "relaxed_in": "r²SCAN", "starting_structure": "a calculated one from the Alexandria database"}, "ground_state": {"method": "r²SCAN", "program": "dft", "energy_above_hull_meV_per_atom": 66, "magnetic_order": "none"}, "notes_on_the_results": {"notes": ["Every transition is moved up by 1.02 eV, which makes the least direct gap 4.12 eV, as in HSE06. The band gap in HSE06 is 2.98 eV, and without phonons nothing is absorbed between the two.", "The transition across r²SCAN's least direct gap, at the zone-boundary point k = (0.5, 0.5, 0.5), is forbidden or nearly so: its Kane energy 2|p|²/m is under 0.01 eV. The first transition at that point whose mean Kane energy is 1 eV or more lies 2.46 eV higher.", "Direct absorption that is under 1 per μm, but can still matter in a thick piece, begins at the least direct gap of 4.12 eV.", "Some polarisation reaches 1 per μm at 4.84 eV, and at 5.84 eV all of them do, a spread of 1.00 eV. By axis, it is first reached at 4.84 eV across c and 5.84 eV along c.", "Up to 11 eV, the mean ε₂, smoothed by 0.1 eV, has peaks of 0.62 at 5.3 eV, 5.2 at 7.6 eV and 3.5 at 10.5 eV.", "Sunlight (AM1.5G) offers 2.0 mA/cm² above the band gap of 2.98 eV, of which a film 500 nm thick on a mirror, with no reflection at its front, absorbs 0.0 by direct transitions. With only the radiative loss of a perfect absorber with that gap, a film's efficiency would be 0.0%. With so indirect a gap a real film also absorbs with a phonon's help, as silicon does, and could be far more efficient."]}, "run_times": {"this_property": ["HSE06 single point with band energies (7 atoms, 72 k-points, bands at 1 k-point): 11 s on 16 vCPUs (AMD EPYC).", "r²SCAN single point with independent-particle optics (7 atoms, 147 k-points, 64 bands, k·p interpolation between the k-points): 18 s on 4 vCPUs (AMD EPYC).", "r²SCAN single point with independent-particle optics (7 atoms, 147 k-points, 1 k-point for the optics, 23 empty bands): 6 s on 4 vCPUs (AMD EPYC).", "Together these used 4.5 vCPU-minutes."]}}